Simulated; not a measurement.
{"molecule": "BH2", "what": "The cross section and rate for the ionisation of boron dihydride by electrons, with its polarisability, in the gas", "formula": "H2B", "about": "Each species is calculated as one molecule in vacuum, in its lowest form found. Molecules are chosen to fill series, and some have never been made.", "series": ["The ions of MH2, in the gas", "The ions of BHX, in the gas", "The ions of BX2, in the gas", "The ions of BHₙ, in the gas", "The ions of BH₂₋ₙMeₙ, in the gas", "The ions of BH₂₋ₙEtₙ, in the gas", "The ions of BH₂₋ₙFₙ, in the gas", "The ions of BH₂₋ₙClₙ, in the gas", "The ions of BH₂₋ₙBrₙ, in the gas", "The ions of BH₂₋ₙIₙ, in the gas", "The ions of BH₂₋ₙ(NH2)ₙ, in the gas", "The ions of BH₂₋ₙ(NMe2)ₙ, in the gas", "The ions of BH₂₋ₙ(OH)ₙ, in the gas", "The ions of BH₂₋ₙ(OMe)ₙ, in the gas", "The ions of BH₂₋ₙ(OEt)ₙ, in the gas", "The ions of BH₂₋ₙ(OiPr)ₙ, in the gas"], "method": {"structure": "The lowest form found of the neutral, a doublet, from starts that the learned potential OrbMol-v2 proposed. It was relaxed in ωB97X-D3(BJ), in PySCF.", "cross_section": "The binary-encounter-Bethe (BEB) model of Kim and Rudd (Phys. Rev. A 50, 3954), a formula with no fitted constant, on the binding and kinetic energies of Hartree–Fock orbitals from PySCF 2.15.1. Those are in def2-TZVP. The level with the largest share (100%) of the orbital that ωB97X-D3(BJ)'s ion lacks is moved to ωB97M-V's vertical ionisation energy, as is any that lies above that, and the others keep Hartree–Fock's energies, which are often too deep. The rates depend strongly on those levels, so they're rougher than the peak. It's the total over all the ions that a collision gives, but leaves out excitation followed by autoionisation. Orbitals of like energies are listed together.", "on_G₀W₀'s_levels": "The same sum, on ωB97X-D3(BJ)'s orbitals in that basis, with their binding energies from PySCF's G₀W₀ (density-fitted, by analytic continuation), and with no level moved. Each estimates a band of the photoelectron spectrum, without spin–orbit coupling, though beyond about 20 eV a real band often breaks up into satellites. Levels that DFT puts deeper than 40 eV only keep DFT's energies, and are marked so. A level's make-up is Löwdin's, in the free atoms' orbitals. Each spin has levels of its own, which only roughly stand for the ion's multiplets.", "dipole_and_polarisability": "ωB97M-V without its VV10 term, in PySCF, with all electrons in x2c-TZVPPall and diffuse functions. The polarisability is the electronic part alone, from the dipole in small static fields."}, "checks_against_measurements": ["On 13 measured peak cross sections of main-group molecules (etchants, CO2 and halides of Si, Ga, Ge and Sn), BEB on Hartree–Fock's levels is off by a mean of 1.54 Å² (20.6%), and it misses the limits that were set beforehand (20% in values, 50% in their differences, and 85% of those with the right sign). Its mean signed error is -9.8%, and its largest is 3.71 Å². Its differences between related molecules are 38% off, and 10 of the 11 that are clearly not zero have the right sign. On those 13, BEB on G₀W₀'s levels is off by 22.7%, and misses the limits too. On 7 more (alcohols, oxides of nitrogen and C2H2), which are too few to judge, the two are off by 12.5% and 20.6%, or 16.1% and 19.5% with a rough value for SiMe4.", "The rates, and the cross sections away from the peak, aren't checked.", "On 240 measured photoelectron bands up to 20 eV, of 50 small closed-shell molecules with no metal (matched in order), G₀W₀ is off by a mean of 0.24 eV (1.6%) and at most 1.0 eV, which passes the limit of 3% that was set beforehand. On 58 measured first bands of closed shells, many with heavy atoms, G₀W₀ is off by a mean of 0.15 eV (1.3%) and at most 0.5 eV, which passes the limit of 3% that was set beforehand. Radicals' aren't checked.", "On 16 measured polarisabilities (of hydrides, halides, three metallocenes and OsO4), ωB97M-V is off by a mean of 0.31 Å³ (3.6%), which passes the limit of 6% that was set beforehand, as do its trends. It had no case like this one, so this counts as unchecked."], "vertical_ionisation_energy_eV": {"ωB97M-V": 8.94, "PBE0-D3(BJ)": 9.21, "r²SCAN-D4": 9.33, "B2GP-PLYP-D3(BJ)": 9.02, "CCSD(T)": 9.0}, "Hartree–Fock_orbitals_[binding_eV,kinetic_eV,electrons]": [[9.5, 20.4, 1, "moved to the ionisation energy"], [14.0, 19.6, 1], [14.3, 19.8, 1], [17.6, 22.8, 1], [19.0, 24.0, 1], [207.7, 296.9, 2]], "BEB_cross_section_Å²": {"10 eV": 0.12, "12 eV": 0.344, "15 eV": 0.682, "20 eV": 1.39, "30 eV": 2.4, "50 eV": 3.03, "70 eV": 3.06, "100 eV": 2.85, "200 eV": 2.13, "500 eV": 1.19, "1000 eV": 0.711}, "its_peak": {"eV": 62, "Å²": 3.08}, "BEB_rate_coefficient_for_Maxwellian_electrons_m³_per_s": {"kT = 2 eV": {"value": 1.6e-16, "with_the_methods'_highest_and_lowest_ionisation_energies": [1.2e-16, 1.6e-16]}, "kT = 3 eV": {"value": 1e-15, "with_the_methods'_highest_and_lowest_ionisation_energies": [8.6e-16, 1e-15]}, "kT = 5 eV": {"value": 5.5e-15, "with_the_methods'_highest_and_lowest_ionisation_energies": [5e-15, 5.5e-15]}, "kT = 10 eV": {"value": 2.5e-14, "with_the_methods'_highest_and_lowest_ionisation_energies": [2.3e-14, 2.5e-14]}}, "on_G₀W₀'s_levels": {"G₀W₀_levels_[binding_eV,kinetic_eV,electrons,make-up]": [[9.1, 20.8, 1, "78% B 2p"], [13.8, 20.0, 1, "51% H 1s, 42% B 2p"], [14.2, 20.2, 1, "50% H 1s, 42% B 2p"], [17.2, 23.9, 1, "49% H 1s, 46% B 2s"], [18.0, 24.6, 1, "51% B 2s, 46% H 1s"], [187.6, 296.4, 2, "100% B 1s", "DFT's"]], "BEB_cross_section_Å²": {"10 eV": 0.0981, "12 eV": 0.313, "15 eV": 0.656, "20 eV": 1.39, "30 eV": 2.42, "50 eV": 3.05, "70 eV": 3.09, "100 eV": 2.88, "200 eV": 2.15, "500 eV": 1.21, "1000 eV": 0.721}, "its_peak": {"eV": 62, "Å²": 3.11}, "BEB_rate_coefficient_for_Maxwellian_electrons_m³_per_s": {"kT = 2 eV": 1.5e-16, "kT = 3 eV": 9.7e-16, "kT = 5 eV": 5.4e-15, "kT = 10 eV": 2.5e-14}, "agreement": "Its first level, at 9.08 eV, is 2% above ωB97M-V's vertical ionisation energy. Its peak is 1% above that on Hartree–Fock's levels, and its rate at kT = 3 eV is 5% below theirs."}, "in_ωB97M-V": {"dipole_moment_D": 0.5, "mean_polarisability_Å³": 3.15}, "atoms_in_ωB97X-D3(BJ)_Å": "B 0.000 0.000 0.000; H -1.165 -0.142 0.206; H 0.719 -0.601 -0.737", "run_times": ["ωB97X-D3(BJ) relaxations of a neutral species, with its vibrations, and its single points in four functionals and with spin–orbit coupling, and its ions at that structure, its Hartree–Fock orbitals and its dipole in small fields, in PySCF (3 atoms): 33 s on 4 vCPUs (AMD EPYC).", "ωB97X-D3(BJ) single points of a neutral and its cation, with the neutral's Hartree–Fock orbitals and G0W0 levels, in PySCF (3 atoms): 6 s on 4 vCPUs (AMD EPYC)."]}